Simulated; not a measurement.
{"formula": "LiMgAsO4", "space_group": "Cmcm", "property": "effective masses", "method": {"name": "r²SCAN without spin–orbit coupling or phonons, as the bare bands' conductivity masses, averaged over each edge's carriers at 300 K", "program": "The DFT code and BoltzTraP2 26.3.1", "known_error": "In our tests against HSE06 with spin–orbit coupling, r²SCAN's mean masses were 8% off for the electrons of 12 semiconductors and 13% off for the holes of nine, which were mostly too light."}, "notes": ["A carrier's mass is the harmonic mean over directions.", "The distance to the next band is the least at one k-point, among the states within 0.1 eV of the edge.", "Values are capped at 50 mₑ. A heavier mass is only rough, and the interpolation's noise can make it far too light.", "Coordinates of k are in the reciprocal axes of the conventional cell.", "The remaining notes are on the crystal's structure and ground state.", "The gap in r²SCAN is typically 20 to 30% too narrow, by our tests."], "values": {"electron_mass_mₑ": 0.48, "electron_masses_by_direction_mₑ": {"along a": 0.43, "along b": 0.5, "along c": 0.53}, "electron_density_of_states_mass_mₑ": 0.48, "effective_density_of_conduction_states_at_300_K_per_cm3": 8.3e+18, "conduction_bottom_at": "Γ", "distance_to_the_next_conduction_band_eV": 1.87, "hole_mass_mₑ": 2.3, "hole_masses_by_direction_mₑ": {"along a": 0.94, "along c": 4.4, "along b": "over 50"}, "hole_density_of_states_mass_mₑ": 4.8, "effective_density_of_valence_states_at_300_K_per_cm3": 2.6e+20, "valence_top_at": "zone-boundary point k = (0, 1, 0)", "distance_to_the_next_valence_band_eV": 0.07}, "structure": {"cell": {"a": 5.569, "b": 8.503, "c": 6.213}, "sites": [["Li", "4c", 0, 0.3352, 0.25], ["Mg", "4a", 0, 0, 0], ["As", "4c", 0, 0.6495, 0.25], ["O", "8f", 0, 0.239, 0.529], ["O", "8g", 0.239, 0.522, 0.25]], "relaxed_in": "r²SCAN", "starting_structure": "a calculated one from the Open Quantum Materials Database"}, "ground_state": {"method": "r²SCAN", "program": "dft", "energy_above_hull_meV_per_atom": 8, "magnetic_order": "none"}, "notes_on_the_results": {"notes": ["Holes, whose edge lies at the zone-boundary point k = (0, 1, 0): 0.94 mₑ along a, 4.40 along c and 66 along b, with a harmonic mean of 2.31. Their density-of-states mass, with all bands and valleys, is 4.76 mₑ. At the edge's own wavevector, the next band lies 0.66 eV lower. Among the states within 0.1 eV of the edge, that vertical distance falls to about 0.07 eV."]}, "run_times": {"this_property": ["r²SCAN single point with band energies, 2 runs (14 atoms, 60 k-points): 6 s (bands at 29 k-points) and 9 s (bands at 69 k-points) on 4 vCPUs (AMD EPYC).", "r²SCAN single point with band energies, 4 runs (14 atoms, 60 k-points): from 6 s (bands at 227 k-points) to 13 s (bands at 320 k-points) on 16 vCPUs, summing to 38 s.", "BoltzTraP2, band interpolation and Boltzmann transport (14 atoms, 3 bands, 544 irreducible k-points): 20 s on 4 vCPUs (Intel Xeon).", "Together these used 12 vCPU-minutes."]}}